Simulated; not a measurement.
{"formula": "Ba2Zn5Si3", "space_group": "P4mm", "property": "optical response and colour of a metal", "method": {"name": "r²SCAN", "program": "dft", "known_error": "In our tests on 21 metals, its reflectance near 633 nm missed the measured one by 4 percentage points in the median, but by 19 to 28 in copper, TiN and AuAl₂, and in an earlier test by 38 in VN."}, "notes": ["The spectrum is that of independent particles, without local fields or spin–orbit coupling. The free electrons' damping isn't calculated, but taken as 0.1 eV. The transitions between bands are smeared by 0.1 eV, and their lifetimes, which would smooth peaks and dips, are left out.", "A reflectance is a flat surface's at normal incidence, and the colour is that of its mirror reflection in daylight. They and ε are means over polarisations. The film is free-standing and has that mean ε, and the sunlight is AM1.5G. The sphere is far smaller than the wavelength, and a value for a range is a mean over photon energy.", "The lowest plasmon is taken as the first energy at which ε₁ rises through zero with an ε₂ under 2, or under 5 if that zero is sharp. The strongest peak of energy loss can lie far higher. Over 8 eV ε₁ often grazes zero, so the plasmon can be many eV wide, and another zero could have counted. Its energy hasn't been tested against measurement."], "structure": {"cell": {"a": 4.414, "c": 10.62}, "sites": [["Ba", "1a", 0, 0, 0], ["Ba", "1b", 0.5, 0.5, 0.4884], ["Zn", "1a", 0, 0, 0.6145], ["Zn", "2c", 0.5, 0, 0.2421], ["Zn", "2c", 0.5, 0, 0.7492], ["Si", "1a", 0, 0, 0.3703], ["Si", "1b", 0.5, 0.5, 0.1138], ["Si", "1b", 0.5, 0.5, 0.8785]], "relaxed_in": "r²SCAN", "starting_structure": "a guess, made by putting other elements into another crystal's structure, and relaxing or resizing it with learned potentials"}, "values": {"unscreened_plasma_energy_of_free_electrons_eV": 3.61, "least_unscreened_plasma_energy_over_polarisations_eV": 2.11, "polarisation_of_plasmon_and_onset": "across c", "lowest_plasmon_eV": 12.18, "interband_onset_eV": null, "reflectance_percent": {"450 nm": 55, "550 nm": 52, "633 nm": 50, "650 nm": 50}, "permittivity_at_633_nm": {"ε1": 7.8, "ε2": 21}, "interband_ε2": {"0.5 eV": 39, "0.75 eV": 19, "1 eV": 16, "1.25 eV": 18, "1.5 eV": 20, "2 eV": 21, "3 eV": 18, "5 eV": 6.5}, "colour_CIELAB": {"L*": 77, "a*": 0, "b*": -3, "C*": 3}, "sunlight_absorbed_by_an_opaque_piece_percent": 47, "daylight_through_a_10_nm_film_percent": 21, "width_of_hyperbolic_range_eV": 0.0, "absorption_of_a_small_sphere_in_water_um2_per_um3": {"400 to 700 nm": 12, "700 to 1350 nm": 5.8}, "mean_interband_ε2_from_800_to_2500_nm": 20}, "ground_state": {"method": "r²SCAN", "program": "dft", "energy_above_hull_meV_per_atom": 31, "magnetic_order": "none"}, "notes_on_the_results": {"notes": ["The free electrons' plasma energy is 3.61 eV (4.2 across c and 2.1 along c). The plasmon is given for light polarised across c, where the crystal conducts best. That polarisation's ε₁ first rises through zero at 1.03 eV, but with an ε₂ of 9.9 that is too damped to count as a plasmon. The lowest zero that is sharp, or has little loss, is the plasmon at 12.18 eV.", "Up to 8 eV, the mean ε₂ of the transitions between bands has a local peak of 22 at 2.6 eV. For light polarised across c, the ε₂ of the transitions between bands is already over 1 at 0.3 eV, the lowest energy that is looked at, so no onset is given. A clear window, in which it stays under 1 just above the plasmon, is looked for only where the plasmon lies under 5 eV.", "At 633 nm, depending on the polarisation, it reflects 49% across c and 52% along c, a contrast of 2 points by the unrounded values.", "Between 0.5 and 5 eV, a small sphere of it in water absorbs with its most prominent peak at 0.98 eV, where its cross-section for each volume is 7.8 μm² per μm³ and ε is −2.8 + 9.9i for the polarisation that absorbs most. By 5 eV that cross-section has risen further, to 79. The sphere's plasmon needs ε₁ near −3.5 and a small ε₂.", "From 0.3 eV, the lowest energy that is looked at, to 1.02 eV, ε₁ is negative for one polarisation and positive for another. But to count as hyperbolic it has to be larger in size than ε₂ in both, and no such range is 0.05 eV wide. Within that stretch it comes nearest at 0.60 eV, where ε is −46 + 36i across c and 26 + 31i along c."]}, "run_times": {"this_property": ["r²SCAN single point with independent-particle optics (10 atoms, 294 k-points, 147-point k-mesh for the optics, 117 bands, k·p interpolation between the k-points): 79 s on 4 vCPUs (AMD EPYC)."]}}